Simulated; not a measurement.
{"material": "amorphous B₀.₉P₀.₁O₁.₆ on Si", "family": "amorphous insulators on silicon, germanium and other cubic channels", "design": {"channel": "Si", "host": "B", "guest": "P", "share": 0.1, "nitrogen": 0}, "what": "one cell of amorphous B₀.₉P₀.₁O₁.₆", "formula": "B45O80P5", "method": "Quenched from the melt with the learned potential PET-MAD, which also gave the vibrations, and relaxed with its cell in r²SCAN (our DFT code). The gap with vibrations is from one snapshot, so its difference from the gap at rest is noisy. A gap is at Γ. It passes over one filled level for every 20 anions, and up to as many empty ones that are spread over fewer than ten atoms. The optical permittivity is from r²SCAN in VASP.", "check_against_measurements": {"summary": "This method failed its check, against internal photoemission from one group on 12 channels and photoemission from seven groups on silicon. Between channels, a change in the insulator's conduction edge over the channel's valence edge was 0.68 eV off (root mean square), where 0.5 was allowed and predicting no change gives 0.70. A change of insulator was 0.69 eV off for electrons, against 0.64, and 0.87 for holes, against 0.92. Without silica, both were about twice as far off as predicting no change. Against internal photoemission, the conduction edges of insulators other than silica lay 0.5 eV too low on silicon, on average, and 0.5 eV too high on germanium. Barriers for holes were 0.7 eV too high on average, and Al₂O₃'s and HfO₂'s on silicon 0.9 to 2.3 eV too high. Nine of the alloy channels weren't compared, SiGe among them. The channel's gap, which the barrier for electrons subtracts, is unchecked, as are the density, the permittivity and the bonds.", "properties": {}}, "caveats": ["By our own rule, a cell is partly crystallised if its cations' strongest Bragg peak is over half a perfect crystal's. Glassy ones have 0.15 to 0.4 of it, and some lie between.", "The hybrid's gaps of these glasses can miss those of real films by about 2 eV either way. Silica's is 9.9 eV against a measured 8.9 (Afanas'ev and Stesmans, 2000)."], "quench_ps": 14.7, "partly_crystallised": false, "density_g_cm3": 1.662, "optical_permittivity_zz": 2.0, "gap_ev": {"r2scan": 6.479, "hse06": 7.524, "dielectric_dependent_pbe0": 10.741, "dielectric_dependent_pbe0_with_vibrations": 10.349}, "cations": {"B": {"anions_around": 2.978, "median_bond_angstrom": 1.365}, "P": {"anions_around": 4.0, "median_bond_angstrom": 1.57}}, "largest_force_left_ev_angstrom": 0.046, "structure_from_learned_potential": {"lattice_angstrom": [[12.432, 0.0, 0.0], [0.0, 12.432, 0.0], [0.0, 0.0, 12.432]], "sites_fractional": [["O", 0.738, 0.5614, 0.2162], ["O", 0.5855, 0.4554, 0.2286], ["B", 0.5698, 0.5086, 0.6142], ["O", 0.6985, 0.4308, 0.0781], ["O", 0.7904, 0.3456, 0.5891], ["B", 0.3423, 0.8113, 0.335], ["O", 0.3949, 0.8021, 0.2364], ["O", 0.4955, 0.5118, 0.5317], ["O", 0.7285, 0.0069, 0.6347], ["B", 0.892, 0.9549, 0.1135], ["O", 0.6662, 0.5564, 0.5982], ["B", 0.7872, 0.4292, 0.0111], ["O", 0.3049, 0.8131, 0.8313], ["B", 0.8793, 0.7448, 0.3279], ["O", 0.978, 0.6501, 0.7677], ["B", 0.0556, 0.1545, 0.9583], ["O", 0.9194, 0.2988, 0.7363], ["B", 0.1624, 0.7341, 0.2875], ["B", 0.0533, 0.8873, 0.2211], ["O", 0.514, 0.7217, 0.7233], ["B", 0.4939, 0.2674, 0.0513], ["B", 0.4264, 0.3641, 0.887], ["B", 0.1766, 0.0291, 0.8606], ["B", 0.0506, 0.5183, 0.5983], ["O", 0.104, 0.5776, 0.1213], ["O", 0.9289, 0.2377, 0.1195], ["B", 0.3051, 0.5295, 0.9002], ["O", 0.2304, 0.513, 0.9815], ["O", 0.2757, 0.4311, 0.3873], ["B", 0.7656, 0.5925, 0.6251], ["B", 0.5077, 0.3801, 0.2142], ["O", 0.4121, 0.3912, 0.2672], ["O", 0.5235, 0.2883, 0.154], ["O", 0.7742, 0.6777, 0.066], ["O", 0.5045, 0.6928, 0.4738], ["O", 0.6843, 0.8118, 0.6595], ["O", 0.1321, 0.1064, 0.3976], ["O", 0.2881, 0.0092, 0.8643], ["B", 0.473, 0.5881, 0.4574], ["B", 0.9259, 0.6269, 0.4885], ["B", 0.3467, 0.7797, 0.1454], ["P", 0.7965, 0.3006, 0.7085], ["O", 0.1776, 0.233, 0.5315], ["P", 0.5569, 0.821, 0.6798], ["O", 0.1033, 0.345, 0.7266], ["B", 0.274, 0.2632, 0.5754], ["B", 0.9985, 0.3679, 0.7042], ["O", 0.545, 0.9257, 0.7491], ["O", 0.6747, 0.2882, 0.4513], ["O", 0.8309, 0.6181, 0.54], ["O", 0.3995, 0.8454, 0.421], ["O", 0.824, 0.7301, 0.236], ["O", 0.7695, 0.8777, 0.4921], ["O", 0.7931, 0.6107, 0.7288], ["B", 0.1542, 0.2092, 0.4266], ["B", 0.1401, 0.5475, 0.2215], ["O", 0.3633, 0.2099, 0.5427], ["O", 0.8471, 0.2078, 0.4678], ["O", 0.3603, 0.446, 0.8584], ["O", 0.8714, 0.0262, 0.4189], ["O", 0.5103, 0.8595, 0.5689], ["O", 0.2969, 0.7537, 0.0647], ["P", 0.5566, 0.0558, 0.0353], ["O", 0.5084, 0.002, 0.1268], ["B", 0.7201, 0.0855, 0.7128], ["B", 0.7733, 0.2833, 0.4992], ["B", 0.8707, 0.651, 0.7936], ["O", 0.9714, 0.4554, 0.6435], ["B", 0.4718, 0.2215, 0.5492], ["O", 0.0799, 0.7809, 0.2334], ["O", 0.4764, 0.3061, 0.8089], ["B", 0.8108, 0.629, 0.9749], ["O", 0.4181, 0.5582, 0.3671], ["O", 0.1205, 0.1186, 0.878], ["O", 0.2362, 0.7931, 0.3438], ["O", 0.8978, 0.8516, 0.3551], ["O", 0.4408, 0.3444, 0.9945], ["O", 0.1445, 0.4418, 0.2473], ["O", 0.8388, 0.6925, 0.891], ["O", 0.7249, 0.3542, 0.7833], ["P", 0.7757, 0.8907, 0.6177], ["O", 0.9689, 0.2157, 0.9336], ["B", 0.7699, 0.0236, 0.0745], ["B", 0.805, 0.1123, 0.4296], ["B", 0.0642, 0.6527, 0.8357], ["B", 0.6755, 0.4818, 0.1714], ["O", 0.9256, 0.6653, 0.3853], ["O", 0.0547, 0.6057, 0.9367], ["O", 0.157, 0.4935, 0.6178], ["O", 0.8021, 0.9866, 0.1756], ["O", 0.0246, 0.5945, 0.5254], ["B", 0.5832, 0.9956, 0.8257], ["B", 0.1911, 0.3874, 0.3314], ["O", 0.1008, 0.9631, 0.2829], ["B", 0.5121, 0.3455, 0.7125], ["O", 0.8322, 0.3341, 0.9866], ["O", 0.3247, 0.6279, 0.8595], ["B", 0.3714, 0.4614, 0.342], ["O", 0.2766, 0.3463, 0.6473], ["O", 0.1396, 0.9262, 0.8332], ["O", 0.0207, 0.1352, 0.2464], ["B", 0.2503, 0.9052, 0.8407], ["B", 0.6302, 0.1865, 0.4397], ["O", 0.5126, 0.1693, 0.0028], ["B", 0.9129, 0.2673, 0.0133], ["O", 0.9847, 0.909, 0.1377], ["O", 0.1727, 0.6248, 0.2913], ["B", 0.2612, 0.7125, 0.8347], ["O", 0.0549, 0.4129, 0.0065], ["O", 0.6822, 0.0779, 0.0414], ["P", 0.1076, 0.5176, 0.0098], ["O", 0.8269, 0.5203, 0.9654], ["B", 0.4707, 0.7954, 0.4856], ["O", 0.5418, 0.4497, 0.7022], ["O", 0.1494, 0.2891, 0.3512], ["O", 0.5432, 0.9887, 0.9272], ["B", 0.0841, 0.0691, 0.3059], ["O", 0.1568, 0.6965, 0.8016], ["O", 0.8793, 0.8682, 0.6669], ["B", 0.1801, 0.3968, 0.6659], ["B", 0.7797, 0.6526, 0.1726], ["O", 0.0792, 0.1306, 0.0643], ["O", 0.5259, 0.274, 0.628], ["O", 0.8577, 0.9923, 0.012], ["B", 0.0111, 0.1684, 0.1431], ["O", 0.6964, 0.1029, 0.4108], ["O", 0.5272, 0.1694, 0.4685], ["O", 0.6575, 0.0732, 0.8009], ["O", 0.776, 0.1763, 0.6901], ["B", 0.8457, 0.9198, 0.4199]]}, "structure_after_r2scan": {"lattice_angstrom": [[12.477, -0.08, 0.343], [-0.08, 12.069, -0.038], [0.343, -0.038, 12.758]], "sites_fractional": [["O", 0.7526, 0.5448, 0.1963], ["O", 0.5911, 0.4486, 0.2127], ["B", 0.5751, 0.4856, 0.5994], ["O", 0.711, 0.4061, 0.0684], ["O", 0.7876, 0.3216, 0.6171], ["B", 0.3629, 0.8235, 0.333], ["O", 0.4434, 0.8063, 0.2565], ["O", 0.5037, 0.4925, 0.5204], ["O", 0.7219, 0.9884, 0.6359], ["B", 0.882, 0.9714, 0.1255], ["O", 0.671, 0.5383, 0.5867], ["B", 0.7936, 0.4123, 0.9923], ["O", 0.2947, 0.8167, 0.8476], ["B", 0.8952, 0.7178, 0.3168], ["O", 0.9749, 0.6446, 0.7555], ["B", 0.1042, 0.1884, 0.0101], ["O", 0.9181, 0.2915, 0.7543], ["B", 0.1872, 0.7759, 0.2603], ["B", 0.0473, 0.9164, 0.2311], ["O", 0.4863, 0.7004, 0.7241], ["B", 0.4843, 0.2626, 0.0373], ["B", 0.413, 0.3579, 0.8787], ["B", 0.2257, 0.0536, 0.9251], ["B", 0.049, 0.5126, 0.6007], ["O", 0.1372, 0.6158, 0.0887], ["O", 0.9228, 0.2522, 0.126], ["B", 0.2756, 0.5163, 0.8963], ["O", 0.1834, 0.4739, 0.9498], ["O", 0.2698, 0.4598, 0.3615], ["B", 0.7695, 0.5772, 0.6097], ["B", 0.5059, 0.3809, 0.1963], ["O", 0.4088, 0.4023, 0.2468], ["O", 0.5146, 0.2874, 0.1347], ["O", 0.8077, 0.6649, 0.0524], ["O", 0.5059, 0.6846, 0.4862], ["O", 0.6598, 0.7906, 0.6583], ["O", 0.1083, 0.1489, 0.4032], ["O", 0.315, 0.02, 0.862], ["B", 0.4814, 0.5778, 0.4565], ["B", 0.9357, 0.6101, 0.4777], ["B", 0.4296, 0.7947, 0.1551], ["P", 0.7969, 0.2752, 0.7319], ["O", 0.1687, 0.2955, 0.5066], ["P", 0.5332, 0.8036, 0.6851], ["O", 0.1006, 0.3438, 0.7333], ["B", 0.2671, 0.3002, 0.5487], ["B", 0.9964, 0.3596, 0.7099], ["O", 0.5265, 0.9067, 0.7595], ["O", 0.6724, 0.277, 0.4845], ["O", 0.8357, 0.6022, 0.5233], ["O", 0.388, 0.8294, 0.4347], ["O", 0.8677, 0.6978, 0.2177], ["O", 0.7559, 0.851, 0.495], ["O", 0.7949, 0.5983, 0.7098], ["B", 0.1373, 0.257, 0.4117], ["B", 0.1668, 0.5858, 0.188], ["O", 0.3519, 0.2532, 0.4951], ["O", 0.8371, 0.1818, 0.491], ["O", 0.3486, 0.4444, 0.8568], ["O", 0.8547, 0.0037, 0.4172], ["O", 0.4879, 0.8513, 0.5821], ["O", 0.4116, 0.7677, 0.0656], ["P", 0.5459, 0.0452, 0.0334], ["O", 0.4937, 0.9989, 0.1283], ["B", 0.7221, 0.0588, 0.7222], ["B", 0.7684, 0.2619, 0.5281], ["B", 0.8645, 0.6447, 0.7756], ["O", 0.9711, 0.439, 0.6395], ["B", 0.4522, 0.2287, 0.5244], ["O", 0.0941, 0.8146, 0.2246], ["O", 0.4564, 0.2954, 0.7993], ["B", 0.8125, 0.6179, 0.955], ["O", 0.4337, 0.5572, 0.3653], ["O", 0.1945, 0.1554, 0.952], ["O", 0.2601, 0.8413, 0.3071], ["O", 0.8822, 0.8256, 0.3516], ["O", 0.432, 0.3389, 0.9819], ["O", 0.1576, 0.4782, 0.2172], ["O", 0.826, 0.6865, 0.8707], ["O", 0.7166, 0.3176, 0.8076], ["P", 0.7579, 0.8649, 0.6167], ["O", 0.0249, 0.2403, 0.962], ["B", 0.759, 0.0222, 0.0764], ["B", 0.7928, 0.0934, 0.439], ["B", 0.054, 0.6578, 0.8242], ["B", 0.6863, 0.4659, 0.156], ["O", 0.9467, 0.644, 0.3752], ["O", 0.0389, 0.6146, 0.9253], ["O", 0.1523, 0.5028, 0.6322], ["O", 0.7751, 0.9644, 0.1686], ["O", 0.0289, 0.5831, 0.5226], ["B", 0.5721, 0.9728, 0.833], ["B", 0.1872, 0.4225, 0.3042], ["O", 0.0779, 0.9899, 0.3051], ["B", 0.4931, 0.3238, 0.7002], ["O", 0.8554, 0.3231, 0.9697], ["O", 0.2896, 0.6261, 0.8803], ["B", 0.374, 0.4734, 0.3253], ["O", 0.273, 0.3535, 0.6432], ["O", 0.1774, 0.9497, 0.9482], ["O", 0.9832, 0.1567, 0.2702], ["B", 0.2656, 0.9165, 0.8828], ["B", 0.6243, 0.1821, 0.4464], ["O", 0.5047, 0.1587, 0.9942], ["B", 0.9354, 0.2769, 0.0202], ["O", 0.9746, 0.939, 0.1586], ["O", 0.2079, 0.6646, 0.2511], ["B", 0.2429, 0.717, 0.8428], ["O", 0.0043, 0.4599, 0.0541], ["O", 0.6713, 0.065, 0.0351], ["P", 0.0855, 0.535, 0.0072], ["O", 0.8119, 0.5066, 0.9355], ["B", 0.4606, 0.7852, 0.4966], ["O", 0.5465, 0.4214, 0.6837], ["O", 0.1311, 0.3276, 0.3285], ["O", 0.5323, 0.9678, 0.9343], ["B", 0.0558, 0.0984, 0.3243], ["O", 0.1466, 0.7106, 0.7948], ["O", 0.857, 0.8353, 0.664], ["B", 0.1766, 0.4016, 0.6727], ["B", 0.8104, 0.6316, 0.1543], ["O", 0.0965, 0.1697, 0.1163], ["O", 0.4866, 0.2453, 0.6222], ["O", 0.8637, 0.029, 0.0323], ["B", 0.0012, 0.1954, 0.1712], ["O", 0.687, 0.0941, 0.4147], ["O", 0.5163, 0.1761, 0.4486], ["O", 0.656, 0.0437, 0.8081], ["O", 0.7924, 0.1454, 0.7124], ["B", 0.8311, 0.8935, 0.4193]]}, "run_times": ["r²SCAN and HSE06 on the channel's crystal in our DFT code (8 atoms): 26 s on 16 vCPUs (Intel Xeon).", "melt, quench and vibrations of the glass with PET-MAD, 6 runs (130 atoms): 2,866 to 3,003 s each on 4 vCPUs (AMD EPYC).", "r²SCAN relaxation of the glass in our DFT code, with no result: 2,467 s on 16 vCPUs (Intel Xeon).", "r²SCAN relaxation of the glass in our DFT code, 5 runs (130 atoms): 525 to 730 s each on 16 vCPUs (AMD EPYC, Intel Xeon).", "levels of the glass in our DFT code, once with HSE06 and twice with dielectric-dependent PBE0, 5 runs (130 atoms): 299 to 601 s each on 16 vCPUs (AMD EPYC, Intel Xeon).", "melt and quench of the insulator on the channel with PET-MAD, 10 runs (244 atoms): 558 to 1,752 s each on 16 vCPUs (AMD EPYC, Intel Xeon).", "r²SCAN relaxation of the stack in our DFT code, 10 runs (244 atoms): 106 to 374 s each on 16 vCPUs (AMD EPYC, Intel Xeon)."]}